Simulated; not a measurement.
{"formula": "CO2", "space_group": "R-3c", "property": "relaxed structure and formation energy", "method": {"name": "r²SCAN+rVV10", "program": "dft", "known_error": "On crystals of molecules or chains in our tests, it missed measured formation enthalpies by 0.07 eV per atom and volumes by 3% on average. Its competing phases and elements may have used any of our builds. Put on one zero, their energies agreed within 0.13 meV per atom in nine of ten, but about one magnetic run in fifty ended in another state."}, "notes": ["A learned potential took the relaxation's first steps, and DFT finished it. No distortion of lower symmetry was looked for, except any that an order of spins or orbitals brings, so the crystal may be unstable against one.", "The hull is built from a list of measured and predicted phases of these elements, in the same method. Most of those were relaxed by a learned potential and then loosely by DFT, which in a few left the potential's cell as it was.", "The cohesive energy is relative to free atoms, and not to free molecules.", "A label such as C1 counts that element's sites, in the structure's order.", "The formation energy is relative to graphite and O₂ molecules.", "In a crystal of molecules, the gap in r²SCAN+rVV10 was typically 35 to 45% narrower than by G₀W₀ in our tests."], "structure": {"cell": {"a": 9.672, "c": 11.963}, "sites": [["C", "6b", 0, 0, 0], ["C", "18e", 0.253, 0, 0.25], ["O", "12c", 0, 0, 0.097], ["O", "36f", 0.0168, 0.4775, 0.8785]], "relaxed_in": "r²SCAN+rVV10", "before_relaxation": {"source": "a calculated one from the Materials Project", "space_group": "R-3c", "cell": {"a": 9.783, "c": 12.155}, "sites": [["C", "6b", 0, 0, 0], ["C", "18e", 0.2521, 0, 0.25], ["O", "12c", 0, 0, 0.096], ["O", "36f", 0.0177, 0.478, 0.8794]]}}, "values": {"formation_energy_eV_per_atom": -1.374, "energy_above_hull_meV_per_atom": 10, "cohesive_energy_eV_per_atom": 5.84, "band_gap_eV": 7.28, "gap_is_direct": false, "least_direct_gap_eV": 7.38, "density_g_per_cm3": 1.81, "volume_Å3_per_atom": 13.46, "magnetic_order": "none", "dimensions_of_bonding": 0, "is_polar": false, "nearest_neighbours_Å": {"C–O": 1.16}, "neighbours": {"C1": "2 O at 1.16 Å (180° apart)", "C2": "2 O at 1.16 Å (180° apart)", "O1": "1 C at 1.16 Å", "O2": "1 C at 1.16 Å"}, "lowest_mixture_of_other_formulas": [{"formula": "C3O7", "space_group": "P-1", "share_of_atoms": 0.952, "formation_energy_eV_per_atom": -1.226}, {"formula": "C", "share_of_atoms": 0.048}], "energy_above_that_mixture_meV_per_atom": -206}, "measured": ["Measured on CO2 (solid, Pa-3): density 1530 kg/m³ (194 K).", "Measured on CO2 (dry ice, Pa-3): density 1560 kg/m³.", "Measured on CO2 (solid, Pa-3): density 1.56 g/cm³ (solid).", "Measured on CO2 (Pa-3): volume 14.82 Å³/atom (150 K, diffraction)."], "notes_on_the_results": {"notes": ["The strongest bonds, judged by their lengths, form separate CO₂ groups, and the shortest contact between those is O–O at 2.98 Å.", "The crystal lies 10 meV per atom above another structure of this formula, a measured one (COD 9007643) in space group Pa-3. That structure has a formation energy of −1.384 eV per atom and 13.4 Å³ per atom, and is listed with 12 atoms in its primitive cell. It is made of separate CO₂ molecules with the same bonds as the crystal's. On its own mesh of k-points, that structure's gap is 7.5 eV in r²SCAN+rVV10.", "No moments survive from a start with parallel spins.", "The band gap is indirect, from the zone-boundary point k = (0, 0.5, 1) to Γ. The least direct gap lies at Γ. Here k is in the reciprocal axes of the conventional cell."]}, "run_times": {"relaxation_and_ground_state": ["r²SCAN+rVV10 single point (24 atoms, 32 k-points, spin-polarised): 12 s on 4 vCPUs (Intel Xeon 6975P-C).", "r²SCAN+rVV10 relaxation (24 atoms, 32 k-points, 8 steps): 7 s on 16 vCPUs (Intel Xeon 6975P-C).", "r²SCAN+rVV10 relaxation (24 atoms, 128 k-points, 2 steps): 21 s on 4 vCPUs (Intel Xeon 6975P-C).", "r²SCAN+rVV10 single point with band energies, 3 runs (24 atoms, 32 k-points): from 11 s (bands at 11 k-points) to 28 s (bands at 20 k-points) on 4 vCPUs, summing to 53 s.", "Together these used 7.6 vCPU-minutes."]}}